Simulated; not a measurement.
{"formula": "SrPt2", "space_group": "Fd-3m", "property": "plasma frequency and Fermi velocity", "method": {"name": "r²SCAN", "program": "The DFT code and BoltzTraP2 26.3.1", "known_error": "In our tests on 28 metals, its plasma frequencies missed the measured ones by 13% in the median and were mostly too high, most of all in the magnets Fe and FeSn, at 1.7 and 2.6 times the measured."}, "notes": ["BoltzTraP2 interpolated the bands from 72 irreducible k-points. The sums over the Fermi surface are at 300 K, without spin–orbit coupling. The plasma frequency is Drude's, unscreened. All electrons are taken to have one mean free path λ, which isn't calculated. Correlations that make electrons heavier are left out."], "structure": {"origin_choice": 2, "cell": {"a": 7.821}, "sites": [["Sr", "8a", 0.125, 0.125, 0.125], ["Pt", "16d", 0.5, 0.5, 0.5]], "relaxed_in": "r²SCAN", "starting_structure": "a calculated one from the Materials Project"}, "values": {"plasma_frequency_eV": 4.44, "rms_fermi_velocity_1e5_m_per_s": 4.66, "resistivity_times_mean_free_path_1e-16_ohm_m2": 12.8}, "ground_state": {"method": "r²SCAN", "program": "dft", "energy_above_hull_meV_per_atom": 0, "magnetic_order": "none"}, "run_times": {"this_property": ["r²SCAN single point with band energies, 3 runs (6 atoms, 7×7×7 k-mesh): from 6 s (bands at 72 k-points) to 13 s (bands at 320 k-points) on 4 vCPUs (AMD EPYC), summing to 28 s.", "BoltzTraP2, band interpolation and Boltzmann transport, 2 runs (6 atoms): 4 s (5 bands, 35 irreducible k-points) and 5 s (6 bands, 72 irreducible k-points) on 4 vCPUs (AMD EPYC).", "Together these used 2.5 vCPU-minutes."]}}